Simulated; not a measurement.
{"formula": "Ca2LaNbO6", "space_group": "R3", "property": "point defect", "of": {"defect": "La on Ca's site", "site": ["Ca", "3a", 0, 0, 0]}, "method": {"name": "HSE06 supercell at one k-point, with the atoms held where r²SCAN left them after a search in PBEsol, and corrected for its size", "program": "VASP 6.6.1, with our DFT code for the band gap and the permittivities, and pydefect 0.10.1 for the correction"}, "notes": ["Only the nearest neighbours are listed, so longer bonds may be left out.", "In such a compound of Nb, HSE06's gap may be too wide as well as too narrow, and the levels' depths err with it.", "The remaining notes are on the crystal's structure and ground state.", "The crystal lies 60 meV per atom above another structure of this formula, one built by analogy with a form of Ca₂NdNbO₆, in space group Pc.", "In a wide-gap oxide of Ti, V, Nb, Ta, Mo or W, the gap in r²SCAN is typically 0 to 15% below the measured edge of absorption, by our tests."], "caution": "Some of these results are doubtful; see the notes after them.", "values": {"host_band_gap_eV": 5.32, "stable_charges": [1, 0], "transition_levels": [{"charges": "+1/0", "above_valence_band_eV": 4.49, "below_conduction_band_eV": 0.83}]}, "structure": {"cell": {"a": 5.771, "c": 14.967}, "sites": [["Ca", "3a", 0, 0, 0], ["Ca", "3a", 0, 0, 0.4956], ["La", "3a", 0, 0, 0.2241], ["Nb", "3a", 0, 0, 0.71], ["O", "9b", 0.0163, 0.3926, 0.4383], ["O", "9b", 0.066, 0.6712, 0.2839]], "relaxed_in": "r²SCAN", "starting_structure": "a calculated one from the Alexandria database"}, "ground_state": {"method": "r²SCAN", "program": "our DFT code", "energy_above_hull_meV_per_atom": 60, "magnetic_order": "none"}, "notes_on_the_results": {"notes": ["Charges from +1 to −1 were calculated, in a supercell of 60 atoms whose images lie 10.1 Å apart. There, at one mean-value k-point, away from Γ, VASP relaxed eleven defect structures with PBEsol, and then, with r²SCAN, the best at each charge that the defect held. A relaxation stops, often at its first step in the second functional, once it is predicted to gain under 4 meV more in the first or 8 meV in the second, and that gain is counted. One that runs out of steps may have up to 50 meV left. The size correction (after Kumagai and Oba) uses a static permittivity of 21. Of two sites it is on the one that is lowest at a charge of +1, by 0.01 eV in PBEsol. Its other charges were started only there, and on another site its levels may differ.", "VASP then ran HSE06 on two of the defect's structures and on the perfect cell, with the atoms held. Those are the states that were stable in r²SCAN or might become so, with any other spin that lay lowest in PBEsol but that neither of the two could hold, and the hybrid hasn't tested any other charge. The valence-band top is the perfect cell's highest level, moved by r²SCAN's step from its k-point to the true top, and the gap of 5.3 eV is HSE06's by our DFT code.", "As the Fermi level rises through the gap, the defect's charge goes from +1 to 0. (+1/0) lies 4.49 eV above the valence-band top and 0.83 eV below the conduction-band bottom. No negative state was found to be stable in the gap.", "Counting from the valence-band top, the study from r²SCAN's energies, in the same gap, has (+1/0) at 4.43 eV.", "At a charge of +1, it has 6 O at 2.31 to 2.56 Å, where Ca had 6 O at 2.27 to 2.44 Å, and lies 0.3 Å off the site. At a charge of 0, with one unpaired electron and 85% of the atoms' spin on one Nb, it has 6 O at 2.29 to 2.61 Å, where Ca had 6 O at 2.27 to 2.44 Å, and lies 0.3 Å off the site.", "Where La has a partly filled d or f shell, its levels are less sure, since its structures and spins come from semilocal functionals, and a hybrid too can misplace such a shell. At a charge of −1 the extra electrons spread widely from each of the search's usual starting structures that settled in PBEsol, whose conduction band lies too low. A DX centre isn't ruled out."], "on_the_method": {"known_error": "This sort of defect wasn't checked systematically, but donors' levels deeper than 0.1 eV were 0.3 eV from measured ones on average, and anion vacancies' 0.5 eV."}}, "run_times": {"this_property": ["Our DFT code, r²SCAN single point (10 atoms, 4×4×4 k-mesh): 8 s on 4 vCPUs (AMD EPYC).", "Our DFT code, HSE06 single point with band energies (10 atoms, 50 k-points, bands at 6 k-points): 46 s on 16 vCPUs (AMD EPYC).", "Our DFT code, r²SCAN single point with band energies (10 atoms, 5×5×5 k-mesh, bands at 4 k-points): 9 s on 4 vCPUs (AMD EPYC).", "Our DFT code, r²SCAN DFPT Γ-point phonons, permittivity and Born charges with their ground state (10 atoms, 4×4×4 k-mesh, further k-points of its own for the field's response): 19 s on 16 vCPUs (AMD EPYC).", "pydefect, finite-size charge corrections, 11 runs: 2 to 3 s each on 4 vCPUs, summing to 25 s.", "Its runs, timed or not, include those on the perfect crystal, and the semilocal search for the defect's structures."]}}